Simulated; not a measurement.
{"formula": "Zr4Ni2In5", "space_group": "P2/m", "property": "relaxed structure and formation energy", "method": {"name": "r²SCAN", "program": "dft", "known_error": "On alloys and other crystals with few anions or none in our tests, it missed measured formation enthalpies by 0.05 eV per atom and volumes by 1.5% on average. Its competing phases and elements may have used any of our builds. Put on one zero, their energies agreed within 0.13 meV per atom in nine of ten, but about one magnetic run in fifty ended in another state."}, "notes": ["A learned potential took the relaxation's first steps, and DFT finished it. No distortion of lower symmetry was looked for, except any that an order of spins or orbitals brings, so the crystal may be unstable against one.", "The hull is built from a list of measured and predicted phases of these elements, in the same method. Most of those were relaxed by a learned potential and then loosely by DFT, which in a few left the potential's cell as it was.", "In our tests the cohesive energies of 22 transition metals missed by 0.4 eV per atom on average, and a compound carries its elements' errors in proportion.", "The states at the Fermi level are averaged over about 0.1 eV.", "A label such as Zr1 counts that element's sites, in the structure's order.", "The formation energy is relative to ω-Zr (lower in r²SCAN than its usual form), ferromagnetic fcc Ni and tetragonal In.", "Our list of phases has no other structure of this formula, so none was compared."], "values": {"formation_energy_eV_per_atom": -0.454, "energy_above_hull_meV_per_atom": 13, "cohesive_energy_eV_per_atom": 4.46, "band_gap_eV": 0.0, "states_at_fermi_level_per_eV_per_atom": 0.45, "unenhanced_sommerfeld_coefficient_mJ_per_K2_per_mol_of_atoms": 1.05, "density_g_per_cm3": 7.85, "volume_Å3_per_atom": 20.32, "magnetic_order": "none", "dimensions_of_bonding": 3, "is_polar": false, "nearest_neighbours_Å": {"Ni–Ni": 2.49, "Zr–Ni": 2.64, "Ni–In": 2.78, "In–In": 2.96}, "neighbours": {"Zr1": "4 Ni (2 at 2.64 and 2 at 2.71 Å), 6 In (2 at 3.14, 2 at 3.16 and 2 at 3.21 Å) and 3 Zr (2 at 3.34 and 1 at 3.36 Å)", "Zr2": "2 Ni at 2.64 Å (78° apart), 8 In at 3.06 to 3.18 Å and 2 Zr at 3.34 Å", "Ni": "1 Ni at 2.49 Å, 6 Zr (4 at 2.64 and 2 at 2.71 Å) and 2 In at 2.78 and 2.87 Å", "In1": "6 In (2 at 2.96, 2 at 2.99 and 2 at 3.34 Å) and 4 Zr at 3.12 Å", "In2": "1 Ni at 2.87 Å, 5 In at 2.99 to 3.34 Å and 6 Zr (4 at 3.16 and 2 at 3.21 Å)", "In3": "1 Ni at 2.78 Å, 5 In at 2.96 to 3.34 Å and 6 Zr (2 at 3.06, 2 at 3.14 and 2 at 3.18 Å)"}, "lowest_mixture_of_other_formulas": [{"formula": "ZrIn2", "space_group": "I4_1/amd", "share_of_atoms": 0.545, "formation_energy_eV_per_atom": -0.4, "structure_is_from": "the Materials Project"}, {"formula": "Zr2Ni2In", "space_group": "P4/mbm", "share_of_atoms": 0.455, "formation_energy_eV_per_atom": -0.546, "structure_is_from": "the Materials Project"}], "energy_above_that_mixture_meV_per_atom": 13}, "structure": {"cell": {"a": 7.465, "b": 3.336, "c": 9.004, "beta": 94.53}, "sites": [["Zr", "2m", 0.2934, 0, 0.5619], ["Zr", "2m", 0.3146, 0, 0.1556], ["Ni", "2n", 0.4262, 0.5, 0.3709], ["In", "1b", 0, 0.5, 0], ["In", "2n", 0.041, 0.5, 0.3328], ["In", "2n", 0.3441, 0.5, 0.8581]], "relaxed_in": "r²SCAN", "before_relaxation": {"source": "a calculated one, made by putting other elements into a structure from the Materials Project or the Crystallography Open Database and relaxing it with the learned potential PET-OMat", "space_group": "P2/m", "cell": {"a": 7.497, "b": 3.33, "c": 9.116, "beta": 94.23}, "sites": [["Zr", "2m", 0.2913, 0, 0.5628], ["Zr", "2m", 0.3135, 0, 0.1537], ["Ni", "2n", 0.4276, 0.5, 0.371], ["In", "1b", 0, 0.5, 0], ["In", "2n", 0.0412, 0.5, 0.3332], ["In", "2n", 0.3426, 0.5, 0.8571]]}}, "notes_on_the_results": {"notes": ["The relaxed crystal is itself among the listed phases, one built by analogy with a form of Zr₄Co₂In₅.", "No lower state came from starting with parallel or opposed spins."]}, "run_times": {"relaxation_and_ground_state": ["The learned potential PET-OMat, first guess at the structure, which DFT may not use (11 atoms): 8 s on 4 vCPUs (AMD EPYC).", "r²SCAN single point, 4 runs (11 atoms): from 10 s (48 k-points, spin-polarised) to 21 s (192 k-points, light settings) on 4 vCPUs, summing to 54 s.", "r²SCAN single point, 9 runs: from 7 s (11 atoms, 144 k-points, spin-polarised, light settings) to 23 s (22 atoms, 72 k-points, spin-polarised, light settings) on 16 vCPUs, summing to 2.3 min.", "r²SCAN relaxation (11 atoms, 168 k-points, 6 steps): 36 s on 4 vCPUs (Intel Xeon 6975P-C).", "r²SCAN single point with band energies (11 atoms, 216 k-points, bands at 289 k-points): 16 s on 16 vCPUs (AMD EPYC).", "Together these used 47 vCPU-minutes."]}}